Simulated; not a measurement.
{"formula": "Hf2Co2Cu", "space_group": "Immm", "property": "magnetic ground state among collinear orders", "method": {"name": "r²SCAN", "program": "dft", "known_error": "On metals of V to Ni other than oxides and halides in our tests, it told rightly whether a magnet has a net moment or is an antiferromagnet in 82 of 96, made strong magnets' net moments 14% too large on average, and gave moments to 13 of 22 that have no magnetic order. Its competing phases and elements may have used any of our builds. Put on one zero, their energies agreed within 0.13 meV per atom in nine of ten, but about one magnetic run in fifty ended in another state."}, "notes": ["The moments are spins alone, and a site's is that within a sphere whose radius is about 0.4 of its atom's shortest bond.", "The values with spin–orbit coupling rest on a further run, with no atom moved and the spins started along c. All the others leave it out.", "r²SCAN puts the magnetic metals Cr, Fe and Co too low in energy beside many of their compounds, so one that has been made can seem unstable, most of all where that element is among its competing phases.", "Plain r²SCAN's moments in the antiferromagnetic metals that we tested were about right where the measured ones are large, but 1 to 2 μB too high where those are about 2 μB or less. Plain r²SCAN also gives moments, small or large, to many metals that have no magnetic order."], "caution": "Some of these results are doubtful; see the notes after them.", "values": {"magnetic_order": "antiferromagnetic", "kind_of_order_is_decided_in_this_method": true, "net_moment_μB_per_formula_unit": 0.0, "site_moments_μB": {"Co": [0.81, -0.81]}, "with_spin_orbit": {"sizes_of_spin_moments_μB": {"Co": 0.81}}, "without_it_on_the_same_k_points": {"sizes_of_spin_moments_μB": {"Co": 0.82}}, "list_of_orders": [{"order": "the ground state's order (spins opposed in none of the Co–Co pairs at 2.86 Å, none at 4.04 Å and all at 4.21 Å)", "energy_meV_per_magnetic_atom": -3.8}, {"order": "spins opposed in none of the Co–Co pairs at 2.86 Å, none at 4.04 Å and half at 4.21 Å", "energy_meV_per_magnetic_atom": -3.1}, {"order": "parallel spins", "energy_meV_per_magnetic_atom": 0}, {"order": "spins opposed in all of the Co–Co pairs at 2.86 Å, none at 4.04 Å and half at 4.21 Å", "energy_meV_per_magnetic_atom": 11.3}]}, "structure": {"cell": {"a": 4.028, "b": 5.079, "c": 7.352}, "sites": [["Hf", "4i", 0, 0, 0.2896], ["Co", "4g", 0, 0.2836, 0], ["Cu", "2b", 0, 0.5, 0.5]], "relaxed_in": "r²SCAN", "starting_structure": "a calculated one from the Alexandria database"}, "ground_state": {"method": "r²SCAN", "program": "dft", "energy_above_hull_meV_per_atom": 118}, "notes_on_the_results": {"notes": ["By their coarse meshes of k-points, the list's energies can be several meV off.", "Spins are parallel out to 4.03 Å, and opposed in all of the Co–Co pairs at 4.21 Å and in none at 4.59 Å. The spins form alternating (001) layers, 3.7 Å apart.", "This is the lowest state found from 12 collinear starts. The list's distances and energies, per Co, are from rougher runs with fewer k-points, on the structure relaxed from parallel spins. With the two compared states relaxed and with the full k-points, this state lies 4.8 meV per Co below parallel spins. The list leaves out further states, from +12.7 up."]}}